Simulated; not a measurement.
{"series": "The ions of MH3(NMe2), in the gas", "what_changes": "the central atom, M", "about": "These values are gathered from the members' own records, and the series may have further members that aren't given here. A pair of members is compared in the methods that have both. The methods disagree on it if two put it in opposite orders, each by more than any stated margin, and it's otherwise too close to tell if one is within that margin. Signs are counted likewise. A percentage is null where the mean size is within the margin. Agreement between methods doesn't show that they're right.", "quantities": [{"quantity": "the vertical ionisation energy, in eV", "methods_and_checks": ["Single points in PySCF, in a triple-zeta basis with diffuse functions (quadruple zeta for CCSD(T)), on ωB97X-D3(BJ) structures, with a shared spin–orbit shift and, unless the value is vertical, zero-point energy. A member may never have been made. The check that follows covers only the members that are marked as within it. On 58 measured vertical ionisation energies of main-group molecules (all closed-shell, and mostly halides, hydrides and organics), ωB97M-V is off by a mean of 0.14 eV (1.3%), which passes the limit of 3% that was set beforehand, as do its trends."], "members": [{"member": "SiH3(NMe2)", "ωB97M-V": 8.55, "PBE0-D3(BJ)": 8.37, "r²SCAN-D4": 8.26, "B2GP-PLYP-D3(BJ)": 8.53, "CCSD(T)": 8.63}, {"member": "GeH3(NMe2)", "ωB97M-V": 8.34, "PBE0-D3(BJ)": 8.18, "r²SCAN-D4": 8.09, "B2GP-PLYP-D3(BJ)": 8.33, "CCSD(T)": 8.41}, {"member": "SnH3(NMe2)", "ωB97M-V": 8.09, "PBE0-D3(BJ)": 7.94, "r²SCAN-D4": 7.86, "B2GP-PLYP-D3(BJ)": 8.09, "CCSD(T)": 8.18}], "agreement": {"margin": 0.05, "all methods": {"on_each_member's_sign": {"agree": 3, "disagree": 0}, "on_each_pair's_order": {"agree": 3, "disagree": 0}}, "PBE0-D3(BJ) against ωB97M-V": {"on_each_member's_sign": {"agree": 3, "disagree": 0}, "on_each_pair's_order": {"agree": 3, "disagree": 0}, "mean_difference": -0.163, "mean_absolute_difference_as_percent_of_the_mean_size": 2.0, "mean_absolute_difference_in_changes_between_members_as_percent_of_their_mean_size": 6.5}, "r²SCAN-D4 against ωB97M-V": {"on_each_member's_sign": {"agree": 3, "disagree": 0}, "on_each_pair's_order": {"agree": 3, "disagree": 0}, "mean_difference": -0.257, "mean_absolute_difference_as_percent_of_the_mean_size": 3.1, "mean_absolute_difference_in_changes_between_members_as_percent_of_their_mean_size": 13.0}, "B2GP-PLYP-D3(BJ) against ωB97M-V": {"on_each_member's_sign": {"agree": 3, "disagree": 0}, "on_each_pair's_order": {"agree": 3, "disagree": 0}, "mean_difference": -0.01, "mean_absolute_difference_as_percent_of_the_mean_size": 0.1, "mean_absolute_difference_in_changes_between_members_as_percent_of_their_mean_size": 4.3}, "CCSD(T) against ωB97M-V": {"on_each_member's_sign": {"agree": 3, "disagree": 0}, "on_each_pair's_order": {"agree": 3, "disagree": 0}, "mean_difference": 0.08, "mean_absolute_difference_as_percent_of_the_mean_size": 1.0, "mean_absolute_difference_in_changes_between_members_as_percent_of_their_mean_size": 4.3}}}, {"quantity": "the adiabatic ionisation energy, in eV", "methods_and_checks": ["Single points in PySCF, in a triple-zeta basis with diffuse functions (quadruple zeta for CCSD(T)), on ωB97X-D3(BJ) structures, with a shared spin–orbit shift and, unless the value is vertical, zero-point energy. A member may never have been made. Each ion has the lowest form that any start reached. Other isomers weren't searched for, and may lie lower. The check that follows covers only the members that are marked as within it. On 34 measured adiabatic ionisation energies of main-group molecules (mostly small hydrides, halides and alkyls, and none of Ga, In, Sn or Zn), ωB97M-V is off by a mean of 0.16 eV (1.6%), which passes the limit of 3% that was set beforehand, as do its trends."], "members": [{"member": "SiH3(NMe2)", "ωB97M-V": 8.07, "PBE0-D3(BJ)": 7.92, "r²SCAN-D4": 7.83, "B2GP-PLYP-D3(BJ)": 8.04, "CCSD(T)": 8.15}, {"member": "GeH3(NMe2)", "ωB97M-V": 7.72, "PBE0-D3(BJ)": 7.58, "r²SCAN-D4": 7.5, "B2GP-PLYP-D3(BJ)": 7.71, "CCSD(T)": 7.82}, {"member": "SnH3(NMe2)", "ωB97M-V": 7.46, "PBE0-D3(BJ)": 7.32, "r²SCAN-D4": 7.25, "B2GP-PLYP-D3(BJ)": 7.45, "CCSD(T)": 7.56}], "agreement": {"margin": 0.05, "all methods": {"on_each_member's_sign": {"agree": 3, "disagree": 0}, "on_each_pair's_order": {"agree": 3, "disagree": 0}}, "PBE0-D3(BJ) against ωB97M-V": {"on_each_member's_sign": {"agree": 3, "disagree": 0}, "on_each_pair's_order": {"agree": 3, "disagree": 0}, "mean_difference": -0.143, "mean_absolute_difference_as_percent_of_the_mean_size": 1.8, "mean_absolute_difference_in_changes_between_members_as_percent_of_their_mean_size": 1.6}, "r²SCAN-D4 against ωB97M-V": {"on_each_member's_sign": {"agree": 3, "disagree": 0}, "on_each_pair's_order": {"agree": 3, "disagree": 0}, "mean_difference": -0.223, "mean_absolute_difference_as_percent_of_the_mean_size": 2.9, "mean_absolute_difference_in_changes_between_members_as_percent_of_their_mean_size": 4.9}, "B2GP-PLYP-D3(BJ) against ωB97M-V": {"on_each_member's_sign": {"agree": 3, "disagree": 0}, "on_each_pair's_order": {"agree": 3, "disagree": 0}, "mean_difference": -0.0167, "mean_absolute_difference_as_percent_of_the_mean_size": 0.2, "mean_absolute_difference_in_changes_between_members_as_percent_of_their_mean_size": 3.3}, "CCSD(T) against ωB97M-V": {"on_each_member's_sign": {"agree": 3, "disagree": 0}, "on_each_pair's_order": {"agree": 3, "disagree": 0}, "mean_difference": 0.0933, "mean_absolute_difference_as_percent_of_the_mean_size": 1.2, "mean_absolute_difference_in_changes_between_members_as_percent_of_their_mean_size": 3.3}}}, {"quantity": "the peak of the total cross section for ionisation by electrons, in Å²", "methods_and_checks": ["The binary-encounter-Bethe (BEB) model, on PySCF's Hartree–Fock orbitals with its threshold moved to DFT's ionisation energy, or on G₀W₀'s levels from ωB97X-D3(BJ). Both have core potentials beyond Ne. On 13 measured peak cross sections of main-group molecules (etchants, CO2 and halides of Si, Ga, Ge and Sn), BEB on Hartree–Fock's levels is off by a mean of 1.54 Å² (20.6%), and it misses the limits that were set beforehand (20% in values, 50% in their differences, and 85% of those with the right sign). On those 13, BEB on G₀W₀'s levels is off by 22.7%, and misses the limits too. On 7 more (alcohols, oxides of nitrogen and C2H2), which are too few to judge, the two are off by 12.5% and 20.6%, or 16.1% and 19.5% with a rough value for SiMe4."], "members": [{"member": "SiH3(NMe2)", "BEB on Hartree–Fock's levels": 11.9, "BEB on G₀W₀'s levels": 12.9}, {"member": "GeH3(NMe2)", "BEB on Hartree–Fock's levels": 12.3, "BEB on G₀W₀'s levels": 13.3}, {"member": "SnH3(NMe2)", "BEB on Hartree–Fock's levels": 12.9, "BEB on G₀W₀'s levels": 14.0}], "agreement": {"BEB on G₀W₀'s levels against BEB on Hartree–Fock's levels": {"on_each_member's_sign": {"agree": 3, "disagree": 0}, "on_each_pair's_order": {"agree": 3, "disagree": 0}, "mean_difference": 1.03, "mean_absolute_difference_as_percent_of_the_mean_size": 8.4, "mean_absolute_difference_in_changes_between_members_as_percent_of_their_mean_size": 10.0}}}, {"quantity": "the mean static electronic polarisability, in Å³", "methods_and_checks": ["ωB97M-V without its VV10 term, in PySCF, with all electrons in x2c-TZVPPall and diffuse functions. The polarisability is the electronic part alone, from the dipole in small static fields. The check that follows covers only the members that are marked as within it. On 16 measured polarisabilities (of hydrides, halides, three metallocenes and OsO4), ωB97M-V is off by a mean of 0.31 Å³ (3.6%), which passes the limit of 6% that was set beforehand, as do its trends."], "members": [{"member": "SiH3(NMe2)", "ωB97M-V": 9.46}, {"member": "GeH3(NMe2)", "ωB97M-V": 10.2}, {"member": "SnH3(NMe2)", "ωB97M-V": 11.5}]}]}